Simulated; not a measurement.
{"formula": "Ba2Ga6O11", "space_group": "Pnnm", "property": "point defect", "of": {"defect": "Sn on Ga's site", "site": ["Ga", "2c", 0, 0.5, 0]}, "method": {"name": "r²SCAN supercell at one k-point, searched from several starting structures in PBEsol, relaxed in VASP, given its energies by single points in our DFT code, corrected for its size, and set against HSE06's band edges", "program": "VASP 6.6.1 for the supercells' structures, with our DFT code for their energies, our DFT code for the band edges and the permittivity, and pydefect 0.10.1 for the correction", "known_error": "Twenty donors' levels were 0.15 eV from measured ones on average, but the seven deeper than 0.1 eV were 0.4 off and the worst 1.4; formation energies were 0.5 eV off for Schottky and Frenkel pairs, nearly all in halides, and a like calculation of neutral oxygen vacancies was 0.8 eV off. All those tests but the oxygen vacancies' had VASP's energies for the supercells, and not our DFT code's. The cells weren't relaxed again in our DFT code, which would usually change the energies only slightly."}, "notes": ["The remaining notes are on the crystal's structure and ground state.", "The gap in r²SCAN is typically 20 to 30% too narrow, by our tests."], "caution": "Some of these results are doubtful; see the notes after them.", "structure": {"cell": {"a": 5.096, "b": 22.998, "c": 8.805}, "sites": [["Ba", "4g", 0.0335, 0.155, 0], ["Ba", "4g", 0.3936, 0.6402, 0], ["Ga", "2a", 0, 0, 0], ["Ga", "2c", 0, 0.5, 0], ["Ga", "4e", 0, 0, 0.3328], ["Ga", "8h", 0.0103, 0.4272, 0.3207], ["Ga", "8h", 0.1137, 0.2868, 0.2058], ["O", "4g", 0.0605, 0.2989, 0], ["O", "4g", 0.3275, 0.0546, 0], ["O", "4g", 0.3279, 0.456, 0], ["O", "8h", 0.0063, 0.6529, 0.3208], ["O", "8h", 0.0278, 0.7835, 0.2632], ["O", "8h", 0.1442, 0.951, 0.1633], ["O", "8h", 0.1777, 0.548, 0.1576]], "relaxed_in": "r²SCAN", "starting_structure": "a calculated one from the Materials Project"}, "values": {"host_band_gap_eV": 4.54, "stable_charges": [1, 0], "further_charges_may_be_stable": true, "transition_levels": [{"charges": "+1/0", "above_valence_band_eV": 4.51, "below_conduction_band_eV": 0.03, "kind": "shallow donor"}], "formation_energy_with_fermi_level_at_valence_band_top_eV": {"+1": -2.96, "0": 1.55}, "formation_energy_with_fermi_level_in_mid_gap_eV": -0.69, "growth_for_these_energies": {"favours_the_defect": "most", "chemical_potentials_from_elements_at_0_K_eV": {"Sn": 0.0, "Ga": -1.02}, "in_equilibrium_with": ["elemental Sn", "solid BaGa₄O₇ (structure by analogy)", "solid BaSnO₃ from the Materials Project"]}}, "ground_state": {"method": "r²SCAN", "program": "our DFT code", "energy_above_hull_meV_per_atom": 0, "magnetic_order": "none"}, "notes_on_the_results": {"notes": ["Charges from +1 to −1 were calculated, in a supercell of 152 atoms whose images lie 10.2 Å apart. There, at one mean-value k-point, away from Γ, VASP relaxed twelve defect structures with PBEsol, and then, with r²SCAN, the best at each charge that the defect held. A relaxation stops, often at its first step in the second functional, once it is predicted to gain under 4 meV more in the first or 8 meV in the second, and that gain is counted. One that runs out of steps may have up to 50 meV left. The size correction (after Kumagai and Oba) uses a static permittivity of 11.5 to 13.1 by axis. Of three sites it is on the one that is lowest at a charge of +1, by 0.10 and 0.88 eV in PBEsol. Its other charges were started only there, and on another site its levels may differ. Of the five sites that Ga has, only three were calculated.", "Aligned by the mean electrostatic potential, HSE06's valence-band top lies 0.76 eV below r²SCAN's, and its conduction-band bottom 0.34 eV above r²SCAN's, whose gap is 3.44 eV with the supercell's settings. Unless it is said below, a deep level stays put while those edges move, so its depth changes by that edge's shift.", "The formation energies and levels are from single points in our DFT code with r²SCAN, at the same k-point, on the structures that VASP relaxed: the perfect cell's and the defect's at a charge of +1. The elements' energies are our DFT code's too, as the chemical potentials are. The structures, the spins, the orbitals that decide which states count and the band masses are VASP's. So are r²SCAN's own gap and band edges above.", "The level (+1/0) is shallow: no deeper state of its electron was found by a search that began in PBEsol, and a hydrogen-like model with a calculated band mass of 0.34 free-electron masses binds it by roughly 0.03 eV.", "At a charge of +1, it has 6 O at 2.02 to 2.06 Å, where Ga had 6 O at 1.95 to 1.99 Å.", "At a charge of −1 the extra electrons spread widely from each of the search's usual starting structures that settled in PBEsol, whose conduction band lies too low. So four distorted starting structures were relaxed again at a k-point where that band lies 0.72 eV higher. None gave a settled structure with those electrons localised in the gap. A DX centre isn't ruled out.", "O₂ is taken as no richer than at 1000 K and 1 bar, and all else is at 0 K. With the Fermi level less than 2.96 eV above the valence-band top its energy is below zero, so it would form until it had pushed the Fermi level back.", "Only the nearest neighbours are listed, so longer bonds may be left out. HSE06 often makes so wide a gap too narrow, by a few tenths of an eV or, in the widest, by over 2 eV, so levels may lie further from one edge or both than is given, and one just inside the true gap may be missed. The edges' error also passes into the formation energies of charged states, and of those with a shallow or localised carrier."]}, "run_times": {"this_property": ["Our DFT code, r²SCAN single point (76 atoms, 15 k-points): 15 s on 16 vCPUs (AMD EPYC).", "Our DFT code, HSE06 single point with band energies (76 atoms, 6 k-points, bands at 1 k-point): 6.0 min on 32 vCPUs (Intel Xeon).", "Our DFT code, r²SCAN single point with band energies (76 atoms, 24 k-points, bands at 4 k-points): 31 s on 16 vCPUs (AMD EPYC).", "Our DFT code, r²SCAN DFPT Γ-point phonons, permittivity and Born charges with their ground state (76 atoms, 15 k-points, further k-points of its own for the field's response): 10 min on 16 vCPUs (AMD EPYC).", "pydefect, finite-size charge corrections, 14 runs: 2 to 5 s each on 4 vCPUs (AMD EPYC), summing to 48 s.", "Our DFT code, r²SCAN single point, 2 runs (152 atoms, 1 k-point): 1.7 min (charged cell) and 3.1 min on 4 vCPUs (Intel Xeon).", "Its runs, timed or not, include those on the perfect crystal, and any on an element, but not those behind its hull of competing phases."]}}